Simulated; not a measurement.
{"formula": "Na14Cd2O9", "space_group": "P-3", "property": "point defect", "of": {"defect": "Cl on O's site", "site": ["O", "1a", 0, 0, 0]}, "method": {"name": "HSE06 supercell at one k-point, with the atoms held where r²SCAN left them after a search in PBEsol, and corrected for its size", "program": "VASP 6.6.1, with our DFT code for the band gap and the permittivities, and pydefect 0.10.1 for the correction"}, "notes": ["Charges from +1 to −1 were calculated, in a supercell of 75 atoms whose images lie 11.5 Å apart. There, at one mean-value k-point, away from Γ, VASP relaxed twelve defect structures with PBEsol, and then, with r²SCAN, the best at each charge that the defect held. A relaxation stops, often at its first step in the second functional, once it is predicted to gain under 4 meV more in the first or 8 meV in the second, and that gain is counted. One that runs out of steps may have up to 50 meV left. The size correction (after Kumagai and Oba) uses a static permittivity of 6.6 to 7.7 by axis. Of three sites it is on the one that is lowest at a charge of +1, by 0.58 and 0.81 eV in PBEsol. Its other charges were started only there, and on another site its levels may differ.", "Only the nearest neighbours are listed, so longer bonds may be left out.", "The remaining notes are on the crystal's structure and ground state.", "The gap of an oxide of Zn, Cd, In or tetravalent Sn in r²SCAN is often half the real one."], "caution": "Some of these results are doubtful; see the notes after them.", "values": {"host_band_gap_eV": 2.89, "stable_charges": [1, 0], "transition_levels": [{"charges": "+1/0", "above_valence_band_eV": 2.79, "below_conduction_band_eV": 0.09, "kind": "shallow donor"}]}, "structure": {"cell": {"a": 6.728, "c": 9.374}, "sites": [["Na", "2c", 0, 0, 0.2539], ["Na", "6g", 0.0411, 0.3583, 0.0922], ["Na", "6g", 0.0609, 0.6867, 0.4094], ["Cd", "2d", "1/3", "2/3", 0.7403], ["O", "1a", 0, 0, 0], ["O", "2d", "1/3", "2/3", 0.9753], ["O", "6g", 0.0388, 0.6947, 0.6598]], "relaxed_in": "r²SCAN", "starting_structure": "a calculated one from the Materials Project"}, "ground_state": {"method": "r²SCAN", "program": "our DFT code", "energy_above_hull_meV_per_atom": 2, "magnetic_order": "none"}, "notes_on_the_results": {"notes": ["VASP then ran HSE06 on two of the defect's structures and on the perfect cell, with the atoms held. Those are the states that were stable in r²SCAN or might become so, and the hybrid hasn't tested any other charge. The valence-band top is the perfect cell's highest level, moved by r²SCAN's step from its k-point to the true top, and the gap of 2.9 eV is HSE06's by our DFT code.", "As the Fermi level rises through the gap, the defect's charge goes from +1 to 0. (+1/0) is shallow: no deeper state of its electron was found, and a hydrogen-like model with a calculated band mass of 0.36 free-electron masses binds it by roughly 0.091 eV. No negative state was found to be stable in the gap.", "Counting from the valence-band top, the study from r²SCAN's energies, in the same gap, has (+1/0) shallow, about 0.091 eV from the conduction-band bottom by a hydrogen-like model.", "At a charge of +1, it has 8 Na at 2.71 to 2.75 Å, where O had 8 Na at 2.38 to 2.44 Å.", "In HSE06 some of the charge is in a band at a charge of 0, so that state is left out.", "At a charge of −1 the extra electrons spread widely from each of the search's usual starting structures that settled in PBEsol, whose conduction band lies too low. So four distorted starting structures were relaxed again at a k-point where that band lies 0.67 eV higher. None gave a settled structure with those electrons localised in the gap. A DX centre isn't ruled out.", "These further numbers aren't settled. A state at a charge of 0 isn't counted, since some of the charge is in a band. If it is counted, then by HSE06's own states, at +1 and 0, (+1/0) lies 0.19 eV inside the conduction band. The energy of so spread an electron depends on the cell. At its one k-point, the perfect crystal's lowest empty level lies 0.61 eV above the conduction-band bottom, and the electron gains up to 0.12 eV by exchange with itself.", "A shallow level's depth isn't the hybrid's own, since the model takes its mass and permittivity from the study in r²SCAN. HSE06 often makes so wide a gap too narrow, by a few tenths of an eV or, in the widest, by over 2 eV, so levels may lie further from one edge or both than is given, and one just inside the true gap may be missed."], "on_the_method": {"known_error": "Twenty donors' levels were 0.13 eV from measured ones on average, but the eight deeper than 0.1 eV were 0.3 off and the worst 1.2."}}, "run_times": {"this_property": ["Our DFT code, r²SCAN single point (25 atoms, 24 k-points): 13 s on 4 vCPUs (AMD EPYC).", "Our DFT code, HSE06 single point (25 atoms, 24 k-points): 55 s on 16 vCPUs (AMD EPYC).", "Our DFT code, r²SCAN single point with band energies (25 atoms, 48 k-points, bands at 4 k-points): 16 s on 4 vCPUs (AMD EPYC).", "Our DFT code, r²SCAN DFPT Γ-point phonons, permittivity and Born charges with their ground state (25 atoms, 48 k-points, further k-points of its own for the field's response): 73 s on 16 vCPUs (AMD EPYC).", "pydefect, finite-size charge corrections, 12 runs: 2 to 5 s each on 4 vCPUs, summing to 37 s.", "Its runs, timed or not, include those on the perfect crystal, and the semilocal search for the defect's structures."]}}